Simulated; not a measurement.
{"series": "insertion in a surface bond, as the reaction changes (crystal: 3C-SiC; face: (001)-2×1; cover of the other sites: H; at a surface Si atom)", "what_changes": "the reaction", "about": "These values are gathered from the members' own records, and the series may have further members that aren't given here. A pair of members is compared in the methods that have both. The methods disagree on it if two put it in opposite orders, each by more than any stated margin, and it's otherwise too close to tell if one is within that margin. Signs are counted likewise. A percentage is null where the mean size is within the margin. Agreement between methods doesn't show that they're right.", "quantities": [{"quantity": "the barrier from the lowest earlier minimum on the surface to the saddle, in eV", "methods_and_checks": ["Plane-wave PAW DFT on slabs in the DFT code, with no zero-point terms. A learned potential proposed the structures, r²SCAN+rVV10 converged them, and any other method is a single point on those. This sort of step hasn't been checked against measurements. Where 17 of our saddles' energies from the gas were set against experiments, mostly for small molecules on silicon and metals, r²SCAN+rVV10 was off by 0.38 eV on average (70% of their mean size), and too low in 16. On the same structures the error was 0.30 eV (55%) in rev-vdW-DF2, 0.28 eV (51%) in RPBE. RPBE has no dispersion term, so can put a state that dispersion binds, as it does a large adsorbed molecule, far too high. The methods' agreement is therefore also counted without it."], "members": [{"member": "AlCH₃(g) + H* → AlH(CH₃)*", "r²SCAN+rVV10": 0.69, "HSE06-D3(BJ)": 0.86, "rev-vdW-DF2": 0.71, "RPBE": 0.7, "ωB97M-V": 1.11}, {"member": "SiCl₂(g) + H* → SiHCl₂*", "r²SCAN+rVV10": 0.53, "HSE06-D3(BJ)": 0.6, "rev-vdW-DF2": 0.66, "RPBE": 0.68, "ωB97M-V": 0.83}, {"member": "SiHCl(g) + H* → SiH₂Cl*", "r²SCAN+rVV10": 0.1, "HSE06-D3(BJ)": 0.19, "rev-vdW-DF2": 0.17, "RPBE": 0.17, "ωB97M-V": 0.27}, {"member": "SiH₂(g) + H* → SiH₃*", "note": "A path with no barrier was found."}], "agreement": {"margin": 0.03, "all methods but RPBE": {"on_each_member's_sign": {"agree": 3, "disagree": 0}, "on_each_pair's_order": {"agree": 3, "disagree": 0}}, "all methods": {"on_each_member's_sign": {"agree": 3, "disagree": 0}, "on_each_pair's_order": {"agree": 2, "disagree": 0, "too_close_to_tell": 1}}, "HSE06-D3(BJ) against r²SCAN+rVV10": {"on_each_member's_sign": {"agree": 3, "disagree": 0}, "on_each_pair's_order": {"agree": 3, "disagree": 0}, "mean_difference": 0.11, "mean_absolute_difference_as_percent_of_the_mean_size": 25.0, "mean_absolute_difference_in_changes_between_members_as_percent_of_their_mean_size": 16.9}, "rev-vdW-DF2 against r²SCAN+rVV10": {"on_each_member's_sign": {"agree": 3, "disagree": 0}, "on_each_pair's_order": {"agree": 3, "disagree": 0}, "mean_difference": 0.0733, "mean_absolute_difference_as_percent_of_the_mean_size": 16.7, "mean_absolute_difference_in_changes_between_members_as_percent_of_their_mean_size": 18.6}, "ωB97M-V against r²SCAN+rVV10": {"on_each_member's_sign": {"agree": 3, "disagree": 0}, "on_each_pair's_order": {"agree": 3, "disagree": 0}, "mean_difference": 0.297, "mean_absolute_difference_as_percent_of_the_mean_size": 67.4, "mean_absolute_difference_in_changes_between_members_as_percent_of_their_mean_size": 42.4}, "RPBE against r²SCAN+rVV10": {"on_each_member's_sign": {"agree": 3, "disagree": 0}, "on_each_pair's_order": {"agree": 2, "disagree": 0, "too_close_to_tell": 1}, "mean_difference": 0.0767, "mean_absolute_difference_as_percent_of_the_mean_size": 17.4, "mean_absolute_difference_in_changes_between_members_as_percent_of_their_mean_size": 23.7}}}, {"quantity": "the largest rise on the whole way from the reactants to the products, any desorption included, in eV", "methods_and_checks": ["Plane-wave PAW DFT on slabs in the DFT code, with no zero-point terms. A learned potential proposed the structures, r²SCAN+rVV10 converged them, and any other method is a single point on those. This sort of step hasn't been checked against measurements. Where 17 of our saddles' energies from the gas were set against experiments, mostly for small molecules on silicon and metals, r²SCAN+rVV10 was off by 0.38 eV on average (70% of their mean size), and too low in 16. On the same structures the error was 0.30 eV (55%) in rev-vdW-DF2, 0.28 eV (51%) in RPBE. RPBE has no dispersion term, so can put a state that dispersion binds, as it does a large adsorbed molecule, far too high. The methods' agreement is therefore also counted without it."], "members": [{"member": "AlCH₃(g) + H* → AlH(CH₃)*", "r²SCAN+rVV10": 0.69, "HSE06-D3(BJ)": 0.86, "rev-vdW-DF2": 0.71, "RPBE": 0.7, "ωB97M-V": 1.11}, {"member": "SiCl₂(g) + H* → SiHCl₂*", "r²SCAN+rVV10": 0.53, "HSE06-D3(BJ)": 0.6, "rev-vdW-DF2": 0.66, "RPBE": 0.88, "ωB97M-V": 0.83}, {"member": "SiHCl(g) + H* → SiH₂Cl*", "r²SCAN+rVV10": 0.1, "HSE06-D3(BJ)": 0.19, "rev-vdW-DF2": 0.17, "RPBE": 0.17, "ωB97M-V": 0.27}, {"member": "SiH₂(g) + H* → SiH₃*", "note": "A path with no barrier was found. The rise from the adsorbed complex is unknown."}], "agreement": {"margin": 0.03, "all methods but RPBE": {"on_each_member's_sign": {"agree": 3, "disagree": 0}, "on_each_pair's_order": {"agree": 3, "disagree": 0}}, "all methods": {"on_each_member's_sign": {"agree": 3, "disagree": 0}, "on_each_pair's_order": {"agree": 2, "disagree": 1}}, "HSE06-D3(BJ) against r²SCAN+rVV10": {"on_each_member's_sign": {"agree": 3, "disagree": 0}, "on_each_pair's_order": {"agree": 3, "disagree": 0}, "mean_difference": 0.11, "mean_absolute_difference_as_percent_of_the_mean_size": 25.0, "mean_absolute_difference_in_changes_between_members_as_percent_of_their_mean_size": 16.9}, "rev-vdW-DF2 against r²SCAN+rVV10": {"on_each_member's_sign": {"agree": 3, "disagree": 0}, "on_each_pair's_order": {"agree": 3, "disagree": 0}, "mean_difference": 0.0733, "mean_absolute_difference_as_percent_of_the_mean_size": 16.7, "mean_absolute_difference_in_changes_between_members_as_percent_of_their_mean_size": 18.6}, "ωB97M-V against r²SCAN+rVV10": {"on_each_member's_sign": {"agree": 3, "disagree": 0}, "on_each_pair's_order": {"agree": 3, "disagree": 0}, "mean_difference": 0.297, "mean_absolute_difference_as_percent_of_the_mean_size": 67.4, "mean_absolute_difference_in_changes_between_members_as_percent_of_their_mean_size": 42.4}, "RPBE against r²SCAN+rVV10": {"on_each_member's_sign": {"agree": 3, "disagree": 0}, "on_each_pair's_order": {"agree": 2, "disagree": 1}, "mean_difference": 0.143, "mean_absolute_difference_as_percent_of_the_mean_size": 32.6, "mean_absolute_difference_in_changes_between_members_as_percent_of_their_mean_size": 57.6}}}, {"quantity": "the saddle's energy from the gas, in eV", "methods_and_checks": ["Plane-wave PAW DFT on slabs in the DFT code, with no zero-point terms. A learned potential proposed the structures, r²SCAN+rVV10 converged them, and any other method is a single point on those. This sort of step hasn't been checked against measurements. Where 17 of our saddles' energies from the gas were set against experiments, mostly for small molecules on silicon and metals, r²SCAN+rVV10 was off by 0.38 eV on average (70% of their mean size), and too low in 16. On the same structures the error was 0.30 eV (55%) in rev-vdW-DF2, 0.28 eV (51%) in RPBE. RPBE has no dispersion term, so can put a state that dispersion binds, as it does a large adsorbed molecule, far too high. The methods' agreement is therefore also counted without it."], "members": [{"member": "AlCH₃(g) + H* → AlH(CH₃)*", "r²SCAN+rVV10": 0.12, "HSE06-D3(BJ)": 0.16, "rev-vdW-DF2": 0.26, "RPBE": 0.72, "ωB97M-V": 0.71}, {"member": "SiCl₂(g) + H* → SiHCl₂*", "r²SCAN+rVV10": 0.08, "HSE06-D3(BJ)": -0.06, "rev-vdW-DF2": 0.27, "RPBE": 0.88, "ωB97M-V": 0.39}, {"member": "SiHCl(g) + H* → SiH₂Cl*", "r²SCAN+rVV10": -0.67, "HSE06-D3(BJ)": -0.76, "rev-vdW-DF2": -0.48, "RPBE": 0.01, "ωB97M-V": -0.33}, {"member": "SiH₂(g) + H* → SiH₃*", "note": "A path with no barrier was found."}], "agreement": {"margin": 0.03, "all methods but RPBE": {"on_each_member's_sign": {"agree": 2, "disagree": 1}, "on_each_pair's_order": {"agree": 2, "disagree": 0, "too_close_to_tell": 1}}, "all methods": {"on_each_member's_sign": {"agree": 1, "disagree": 1, "too_close_to_tell": 1}, "on_each_pair's_order": {"agree": 2, "disagree": 1}}, "HSE06-D3(BJ) against r²SCAN+rVV10": {"on_each_member's_sign": {"agree": 2, "disagree": 1}, "on_each_pair's_order": {"agree": 3, "disagree": 0}, "mean_difference": -0.0633, "mean_absolute_difference_as_percent_of_the_mean_size": 31.0, "mean_absolute_difference_in_changes_between_members_as_percent_of_their_mean_size": 22.8}, "rev-vdW-DF2 against r²SCAN+rVV10": {"on_each_member's_sign": {"agree": 3, "disagree": 0}, "on_each_pair's_order": {"agree": 2, "disagree": 0, "too_close_to_tell": 1}, "mean_difference": 0.173, "mean_absolute_difference_as_percent_of_the_mean_size": 59.8, "mean_absolute_difference_in_changes_between_members_as_percent_of_their_mean_size": 6.3}, "ωB97M-V against r²SCAN+rVV10": {"on_each_member's_sign": {"agree": 3, "disagree": 0}, "on_each_pair's_order": {"agree": 3, "disagree": 0}, "mean_difference": 0.413, "mean_absolute_difference_as_percent_of_the_mean_size": 142.5, "mean_absolute_difference_in_changes_between_members_as_percent_of_their_mean_size": 35.4}, "RPBE against r²SCAN+rVV10": {"on_each_member's_sign": {"agree": 2, "disagree": 0, "too_close_to_tell": 1}, "on_each_pair's_order": {"agree": 2, "disagree": 1}, "mean_difference": 0.693, "mean_absolute_difference_as_percent_of_the_mean_size": 239.1, "mean_absolute_difference_in_changes_between_members_as_percent_of_their_mean_size": 25.3}}}, {"quantity": "the adsorption energy, in eV", "methods_and_checks": ["Plane-wave PAW DFT on slabs in the DFT code, with no zero-point terms. A learned potential proposed the structures, r²SCAN+rVV10 converged them, and any other method is a single point on those. This sort of step hasn't been checked against measurements. Where 17 of our saddles' energies from the gas were set against experiments, mostly for small molecules on silicon and metals, r²SCAN+rVV10 was off by 0.38 eV on average (70% of their mean size), and too low in 16. On the same structures the error was 0.30 eV (55%) in rev-vdW-DF2, 0.28 eV (51%) in RPBE. RPBE has no dispersion term, so can put a state that dispersion binds, as it does a large adsorbed molecule, far too high. The methods' agreement is therefore also counted without it."], "members": [{"member": "AlCH₃(g) + H* → AlH(CH₃)*", "r²SCAN+rVV10": -0.57, "HSE06-D3(BJ)": -0.7, "rev-vdW-DF2": -0.45, "RPBE": 0.01, "ωB97M-V": -0.39}, {"member": "SiCl₂(g) + H* → SiHCl₂*", "r²SCAN+rVV10": -0.45, "HSE06-D3(BJ)": -0.67, "rev-vdW-DF2": -0.39, "RPBE": 0.2, "ωB97M-V": -0.43}, {"member": "SiHCl(g) + H* → SiH₂Cl*", "r²SCAN+rVV10": -0.77, "HSE06-D3(BJ)": -0.95, "rev-vdW-DF2": -0.65, "RPBE": -0.16, "ωB97M-V": -0.6}, {"member": "SiH₂(g) + H* → SiH₃*", "note": "Its own record lists a doubt.", "r²SCAN+rVV10": -1.09, "HSE06-D3(BJ)": -1.21, "rev-vdW-DF2": -1.0, "RPBE": -0.54, "ωB97M-V": -0.88}], "agreement": {"margin": 0.03, "all methods but RPBE": {"on_each_member's_sign": {"agree": 4, "disagree": 0}, "on_each_pair's_order": {"agree": 5, "disagree": 1}}, "all methods": {"on_each_member's_sign": {"agree": 2, "disagree": 1, "too_close_to_tell": 1}, "on_each_pair's_order": {"agree": 5, "disagree": 1}}, "HSE06-D3(BJ) against r²SCAN+rVV10": {"on_each_member's_sign": {"agree": 4, "disagree": 0}, "on_each_pair's_order": {"agree": 5, "disagree": 0, "too_close_to_tell": 1}, "mean_difference": -0.162, "mean_absolute_difference_as_percent_of_the_mean_size": 22.6, "mean_absolute_difference_in_changes_between_members_as_percent_of_their_mean_size": 16.5}, "rev-vdW-DF2 against r²SCAN+rVV10": {"on_each_member's_sign": {"agree": 4, "disagree": 0}, "on_each_pair's_order": {"agree": 6, "disagree": 0}, "mean_difference": 0.0975, "mean_absolute_difference_as_percent_of_the_mean_size": 13.5, "mean_absolute_difference_in_changes_between_members_as_percent_of_their_mean_size": 9.9}, "ωB97M-V against r²SCAN+rVV10": {"on_each_member's_sign": {"agree": 4, "disagree": 0}, "on_each_pair's_order": {"agree": 5, "disagree": 1}, "mean_difference": 0.145, "mean_absolute_difference_as_percent_of_the_mean_size": 20.1, "mean_absolute_difference_in_changes_between_members_as_percent_of_their_mean_size": 27.4}, "RPBE against r²SCAN+rVV10": {"on_each_member's_sign": {"agree": 2, "disagree": 1, "too_close_to_tell": 1}, "on_each_pair's_order": {"agree": 6, "disagree": 0}, "mean_difference": 0.598, "mean_absolute_difference_as_percent_of_the_mean_size": 83.0, "mean_absolute_difference_in_changes_between_members_as_percent_of_their_mean_size": 15.6}}}, {"quantity": "the reaction energy, in eV", "methods_and_checks": ["Plane-wave PAW DFT on slabs in the DFT code, with no zero-point terms. A learned potential proposed the structures, r²SCAN+rVV10 converged them, and any other method is a single point on those. This sort of step hasn't been checked against measurements. Where 17 of our saddles' energies from the gas were set against experiments, mostly for small molecules on silicon and metals, r²SCAN+rVV10 was off by 0.38 eV on average (70% of their mean size), and too low in 16. On the same structures the error was 0.30 eV (55%) in rev-vdW-DF2, 0.28 eV (51%) in RPBE. RPBE has no dispersion term, so can put a state that dispersion binds, as it does a large adsorbed molecule, far too high. The methods' agreement is therefore also counted without it."], "members": [{"member": "AlCH₃(g) + H* → AlH(CH₃)*", "r²SCAN+rVV10": -1.84, "HSE06-D3(BJ)": -1.87, "rev-vdW-DF2": -1.57, "RPBE": -1.13, "ωB97M-V": -1.51}, {"member": "SiCl₂(g) + H* → SiHCl₂*", "r²SCAN+rVV10": -1.73, "HSE06-D3(BJ)": -1.91, "rev-vdW-DF2": -1.43, "RPBE": -0.77, "ωB97M-V": -1.53}, {"member": "SiHCl(g) + H* → SiH₂Cl*", "r²SCAN+rVV10": -2.25, "HSE06-D3(BJ)": -2.35, "rev-vdW-DF2": -1.97, "RPBE": -1.5, "ωB97M-V": -1.97}, {"member": "SiH₂(g) + H* → SiH₃*", "note": "Its own record lists a doubt.", "r²SCAN+rVV10": -2.71, "HSE06-D3(BJ)": -2.8, "rev-vdW-DF2": -2.48, "RPBE": -2.11, "ωB97M-V": -2.43}], "agreement": {"margin": 0.03, "all methods but RPBE": {"on_each_member's_sign": {"agree": 4, "disagree": 0}, "on_each_pair's_order": {"agree": 5, "disagree": 1}}, "all methods": {"on_each_member's_sign": {"agree": 4, "disagree": 0}, "on_each_pair's_order": {"agree": 5, "disagree": 1}}, "HSE06-D3(BJ) against r²SCAN+rVV10": {"on_each_member's_sign": {"agree": 4, "disagree": 0}, "on_each_pair's_order": {"agree": 5, "disagree": 1}, "mean_difference": -0.1, "mean_absolute_difference_as_percent_of_the_mean_size": 4.7, "mean_absolute_difference_in_changes_between_members_as_percent_of_their_mean_size": 13.7}, "rev-vdW-DF2 against r²SCAN+rVV10": {"on_each_member's_sign": {"agree": 4, "disagree": 0}, "on_each_pair's_order": {"agree": 6, "disagree": 0}, "mean_difference": 0.27, "mean_absolute_difference_as_percent_of_the_mean_size": 12.7, "mean_absolute_difference_in_changes_between_members_as_percent_of_their_mean_size": 6.6}, "ωB97M-V against r²SCAN+rVV10": {"on_each_member's_sign": {"agree": 4, "disagree": 0}, "on_each_pair's_order": {"agree": 5, "disagree": 0, "too_close_to_tell": 1}, "mean_difference": 0.272, "mean_absolute_difference_as_percent_of_the_mean_size": 12.8, "mean_absolute_difference_in_changes_between_members_as_percent_of_their_mean_size": 11.6}, "RPBE against r²SCAN+rVV10": {"on_each_member's_sign": {"agree": 4, "disagree": 0}, "on_each_pair's_order": {"agree": 6, "disagree": 0}, "mean_difference": 0.755, "mean_absolute_difference_as_percent_of_the_mean_size": 35.4, "mean_absolute_difference_in_changes_between_members_as_percent_of_their_mean_size": 33.4}}}]}